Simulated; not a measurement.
{"series": "Guests put into the same voids of amorphous Ni₅₀Ta₅₀, in which only the guest changes", "guest": "Re", "host": "amorphous Ni₅₀Ta₅₀", "what": "One extra Re atom, put in turn into each cell's roomiest void and the roomiest that lies 4.5 Å or more from that, and the lowest way that was found out of the place in which it comes to rest. That can be the site of a host atom, which it has pushed away. These are single hops, often uphill or with neighbours moving too, and not a path across the film.", "method": "Plane-wave PAW DFT in our DFT code, in neutral cells at the host's own lattice, with a Gaussian smearing of 0.1 eV and no vibrational terms. r²SCAN relaxed the atoms to about 0.025 eV/Å, and ran climbing-image elastic bands to 0.06, at the one k-point (¼, ¼, ¼) and without the program's default test that a top has only one unstable direction. Its energies are single points with a search for lower electronic states, on a shifted 2×2×2 mesh, with a smooth cutoff centred on 510 eV, and are extrapolated to no smearing. PBEsol and RPBE have the same structures, scaled to the host's volume in that functional, with no relaxation or search of their own, so a very low barrier can come out negative. They start from r²SCAN's state, or for a foreign guest from V to Ni afresh, with a moment on it.", "search": "The learned potential PET-MAD-S 1.6 let the guest fall, up to six times, to any lower state that it found within 2 Å or behind a barrier under 0.3 eV. It then pulled it in up to 16 directions until it rested in a well 2 Å or more away, and relaxed up to six of those paths. r²SCAN ran up to four of the lowest. From r²SCAN's start, another learned potential then made bands to up to 32 points around the guest, and r²SCAN ran up to three of the lowest. Where r²SCAN met a lower start, both searches proposed again from there, for up to six rounds in all. r²SCAN's lowest band from the last start that moves the guest 1.8 Å or more is given, with any that ends in a well preferred. In 1 of the voids a like guest's result pointed to a much lower path or site, so its path, or its whole structure with this guest in its place, was tried too, with more rounds from any lower start. ", "definitions": "The solution energy is the cell's with the guest, less the host's and that of an atom of the guest's element. Where the host relaxed to a lower state once the guest was taken out, that state is the reference (host_settled_by_eV). The barrier is the path's top over its start, and the top over the element is the sum of those two. Any settling of the glass along the path counts in its top and end. An element's reference is its crystal, relaxed in each functional: hexagonal close-packed Re. A rate is (kT/h) exp(−barrier/kT), with that prefactor assumed, for a guest that is already at the start. It ignores the hop back, and so is no rate of diffusion. Neighbours lie within 0.45 Å of the sum of the two covalent radii. Charges and volumes are Bader's, and are null where the program warned of unstable basins at or beside the guest, and for Be, whose charges proved erratic. Moments are Hirshfeld's, and in a host that is otherwise no magnet a small one on the cell alone may be an artefact. atoms_near lists those within 3.6 Å of the guest, by their x, y and z from it in Å. band is at the one k-point, and gives each image's distance of the guest from its start in Å, and its energy in eV. Of the other bands, an unfinished one was usually stopped as too high, so its top is no saddle, and one to no well ends under 0.05 eV below its top. band's_warnings are the program's own codes. estimated_change_at_a_relaxed_volume_eV comes from the pressures and the bulk modulus, and isn't included in any value.", "lab_check": "This missed its check. In 16 scored cases in glasses of metals alone, the main method's mean barrier was on average 48% from the measured activation energy of diffusion (Hahn et al., 1987; Dörner and Mehrer, 1991; Sharma et al., 1994; Faupel et al., 2003; Rigoni et al., 2024), and too low in all, where our mark was 20%. So these single hops' barriers and rates shouldn't be taken for those of long-range diffusion. Changes between guests in one glass were off by a mean of 0.18 eV, or 65% of their measured size, and 8 of the 8 over 0.3 eV had the right sign. Ag's mean barrier in CuZr was 32% over a doubtful measurement that we had set aside beforehand. No solution energy was checked.", "known_errors": "Sites differ, so in nitrides and carbides a case's mean solution energy has a standard error of about 0.24 eV (34% of its typical size), and its mean barrier one of 0.23 eV (18%). In other hosts those are 0.16 eV (26%) and 0.18 eV (16%). A missed path leaves a barrier too high, and a missed site leaves a solution energy too high and usually its barrier too low. A settling of the glass that no run exposed counts as binding, and leaves a solution energy too low. The later rounds of the search lowered the first round's top by over 0.1 eV in 161 of 791 voids. In 5% of hops the motion across the top is chiefly the host's, so the barrier of the guest's own step may differ. In 15 cases, a search twice as hard from another seed moved 90 solution energies by a mean of 0.24 eV (31% of their mean size): 22 down and 14 up by over 0.1 eV, and at worst by 2.0. It moved 88 barriers by a mean of 0.29 eV (22% of their mean size): 22 down and 24 up by over 0.1 eV, and at worst by 2.5. It moved those 15 cases' mean barriers by a mean of 0.16 eV (12% of their mean size). Going from the one k-point to the mesh moved 1309 barriers of voids and vacancies by a mean of 0.05 eV (5% of their mean size), and a 3×3×3 mesh then moved 16 voids' barriers by a mean of 0.02 eV (1% of their mean size). VASP's r²SCAN, on the same structures, differed from 23 barriers by a mean of 0.005 eV (0.5% of their mean size). The test of a top's order left 13 voids' barriers unchanged, 12 of them in metallic glasses. Three more, in trial cells of nitrides, gave no comparison, as the repeat found a lower start. No larger cell was tried.", "the_host": {"cells": "3 periodic cells with no surface, chosen from four or five for a low energy and no strong Bragg peak, though so small a cell can be partly ordered or demixed. Learned potentials quenched them from the melt (NEP89, under 1 GPa, at about 2 and 8 K/ps). The learned PET-MAD-S 1.6 annealed each briefly and kept whichever of 450 or more local disturbances, swaps of unlike atoms among them, lowered it, and r²SCAN relaxed it to about zero stress. Such a glass can still settle further, and a deposited film can be more porous, less pure or crystalline.", "atoms_in_a_cell": {"Ni": 50, "Ta": 50}, "in_r²SCAN_without_spin": {"density_g_cm3": 13.91, "one_cell's_rough_bulk_modulus_GPa": 230, "states_at_the_Fermi_level_per_eV_and_atom": 0.83, "mean_Bader_charges_e": {"Ni": -0.81, "Ta": 0.81}}}, "over_the_voids": {"solution_energy_eV": {"count": 6, "mean": {"r²SCAN": 0.5, "PBEsol": 0.54, "RPBE": 0.5}, "r²SCAN's_range": [0.0, 1.03], "r²SCAN's_standard_error": 0.15, "methods'_agreement_beyond_0.05_eV": {"on_each_member's_sign": {"agree": 5, "disagree": 0, "too_close_to_tell": 1}, "on_each_pair's_order": {"agree": 12, "disagree": 1, "too_close_to_tell": 2}}}, "barrier_eV": {"count": 6, "mean": {"r²SCAN": 1.36, "PBEsol": 1.34, "RPBE": 1.21}, "r²SCAN's_range": [1.0], "r²SCAN's_standard_error": 0.14, "methods'_agreement_beyond_0.05_eV": {"on_each_member's_sign": {"agree": 6, "disagree": 0}, "on_each_pair's_order": {"agree": 12, "disagree": 0, "too_close_to_tell": 3}}}, "top_over_the_element_eV": {"count": 6, "mean": {"r²SCAN": 1.86, "PBEsol": 1.88, "RPBE": 1.71}, "r²SCAN's_range": [1.17, 2.38], "r²SCAN's_standard_error": 0.2, "methods'_agreement_beyond_0.05_eV": {"on_each_member's_sign": {"agree": 6, "disagree": 0}, "on_each_pair's_order": {"agree": 13, "disagree": 0, "too_close_to_tell": 2}}}}, "voids": [{"cell": 1, "took_the_site_of_a_host_atom": "Ni", "solution_energy_eV": {"r²SCAN": 1.03, "PBEsol": 1.06, "RPBE": 0.99}, "barrier_eV": {"r²SCAN": 1.01, "PBEsol": 1.08, "RPBE": 1.0}, "top_over_the_element_eV": {"r²SCAN": 2.04, "PBEsol": 2.14, "RPBE": 1.99}, "end_over_start_eV": {"r²SCAN": -0.21, "PBEsol": -0.24, "RPBE": -0.21}, "log10_of_the_hop's_rate_per_s": {"100 °C": {"r²SCAN": -0.8, "PBEsol": -1.7, "RPBE": -0.6, "spread": 1.1}, "400 °C": {"r²SCAN": 5.6, "PBEsol": 5.0, "RPBE": 5.7, "spread": 0.7}}, "in_r²SCAN": {"start's_distance_from_the_void_Å": 1.3, "at_the_start": {"neighbours": {"Ni": {"count": 5, "shortest_Å": 2.43, "mean_Å": 2.6}, "Ta": {"count": 7, "shortest_Å": 2.54, "mean_Å": 2.84}}, "charge_e": -0.93, "volume_Å³": 18.3, "moment_μB": 0.0, "atoms_near": "Ni 0.94 -1.04 -1.98; Ni -2.38 0.39 0.54; Ni 0.85 1.48 -1.81; Ta -0.52 -0.71 2.38; Ta 1.57 1.84 0.81; Ta -1.29 -2.28 -0.39; Ni 2.62 0.15 -0.80; Ta -1.64 -0.07 -2.27; Ni 2.38 -0.37 1.56; Ta 1.06 -2.47 1.10; Ta -1.15 2.34 1.50; Ta -1.58 2.61 -1.53"}, "host_atoms_displaced_over_1_Å_at_the_start": {"Ni": 2}, "rise_in_the_cell's_pressure_on_insertion_GPa": 2.49, "estimated_change_at_a_relaxed_volume_eV": {"solution_energy": -0.12, "barrier": -0.05}, "at_the_top": {"neighbours": {"Ni": {"count": 6, "shortest_Å": 2.4, "mean_Å": 2.64}, "Ta": {"count": 7, "shortest_Å": 2.53, "mean_Å": 2.95}}, "charge_e": -0.76, "volume_Å³": 18.2, "moment_μB": 0.0, "atoms_near": "Ni 1.22 -1.90 0.79; Ta 1.65 0.68 1.80; Ta -1.83 -1.00 -1.48; Ni 0.90 -1.86 -1.52; Ta -1.63 1.84 -0.82; Ni 0.39 -0.02 -2.59; Ni -2.26 -0.51 1.23; Ni 0.64 2.65 0.28; Ta -1.08 1.47 2.15; Ni 2.81 -0.57 -0.13; Ta -1.05 -3.05 0.37; Ta -0.30 -1.51 2.96; Ta 1.28 2.22 -2.52"}, "moving_most_across_the_top": "Ni, 2.6 Å from the guest", "at_the_end": {"neighbours": {"Ni": {"count": 5, "shortest_Å": 2.46, "mean_Å": 2.54}, "Ta": {"count": 7, "shortest_Å": 2.51, "mean_Å": 2.85}}, "charge_e": -0.9, "volume_Å³": 18.3, "moment_μB": 0.0}, "jump_Å": 2.46, "neighbours_left_behind": 6, "other_atoms_that_moved_over_1_Å": ["Ni 2.5", "Ni 2.5", "Ni 2.3"], "band": [[0.0, 0.0], [0.5, 0.36], [0.8, 0.76], [0.9, 0.68], [0.8, 0.76], [1.0, 0.81], [1.2, 0.99], [1.4, 0.88], [2.1, 0.5], [2.4, -0.04], [2.5, -0.24]], "other_bands'_tops_eV": ["1.20", "1.19 (unfinished)", "1.42 (unfinished)", "1.44 (unfinished)", "1.53 (unfinished)"], "moved_with_spin": false, "rise_in_the_cell's_pressure_from_start_to_top_GPa": 0.46}}, {"cell": 1, "took_the_site_of_a_host_atom": "Ni", "solution_energy_eV": {"r²SCAN": 0.54, "PBEsol": 0.61, "RPBE": 0.6}, "barrier_eV": {"r²SCAN": 1.0, "PBEsol": 0.93, "RPBE": 0.88}, "top_over_the_element_eV": {"r²SCAN": 1.54, "PBEsol": 1.54, "RPBE": 1.48}, "end_over_start_eV": {"r²SCAN": 0.72, "PBEsol": 0.64, "RPBE": 0.59}, "log10_of_the_hop's_rate_per_s": {"100 °C": {"r²SCAN": -0.6, "PBEsol": 0.3, "RPBE": 1.1, "spread": 1.7}, "400 °C": {"r²SCAN": 5.7, "PBEsol": 6.2, "RPBE": 6.6, "spread": 0.9}}, "in_r²SCAN": {"start's_distance_from_the_void_Å": 1.1, "at_the_start": {"neighbours": {"Ni": {"count": 6, "shortest_Å": 2.41, "mean_Å": 2.77}, "Ta": {"count": 7, "shortest_Å": 2.54, "mean_Å": 2.85}}, "charge_e": -0.97, "volume_Å³": 18.8, "moment_μB": 0.0, "atoms_near": "Ni -2.32 0.10 0.64; Ni 0.17 -0.44 -2.41; Ta 1.00 -1.75 1.55; Ta -0.65 1.90 -1.66; Ta 1.49 2.13 0.40; Ta -0.49 0.97 2.47; Ni 0.31 -2.52 -1.03; Ta 2.46 -1.18 -1.06; Ni -2.28 -0.22 -1.90; Ni 2.57 0.06 1.59; Ta -2.17 -2.12 -0.13; Ni -1.52 2.51 0.82; Ta 2.38 1.28 -2.28"}, "host_atoms_displaced_over_1_Å_at_the_start": {"Ni": 2}, "rise_in_the_cell's_pressure_on_insertion_GPa": 2.27, "estimated_change_at_a_relaxed_volume_eV": {"solution_energy": -0.1, "barrier": -0.02}, "at_the_top": {"neighbours": {"Ni": {"count": 4, "shortest_Å": 2.48, "mean_Å": 2.67}, "Ta": {"count": 8, "shortest_Å": 2.43, "mean_Å": 2.92}}, "charge_e": -0.97, "volume_Å³": 19.1, "moment_μB": 0.0, "atoms_near": "Ta -0.53 1.82 1.53; Ni 1.09 -1.13 1.93; Ta 1.33 -0.05 -2.20; Ta 0.86 -2.34 -0.63; Ni 2.56 -0.36 0.29; Ni -1.54 -1.48 -1.59; Ta -2.38 0.78 -0.94; Ni -2.69 -0.89 0.82; Ta 0.01 2.69 -1.58; Ta 2.09 2.35 0.31; Ta -0.96 -2.45 1.82; Ni 1.81 1.13 2.53; Ni -1.05 0.68 -3.12"}, "moving_most_across_the_top": "the guest", "at_the_end": {"neighbours": {"Ni": {"count": 4, "shortest_Å": 2.65, "mean_Å": 2.68}, "Ta": {"count": 6, "shortest_Å": 2.47, "mean_Å": 2.67}}, "charge_e": -1.06, "volume_Å³": 19.0, "moment_μB": 0.0}, "jump_Å": 2.61, "neighbours_left_behind": 7, "other_atoms_that_moved_over_1_Å": ["Ta 1.4", "Ta 1.4", "Ni 1.4", "Ni 1.0"], "band": [[0.0, 0.0], [0.1, 0.16], [0.2, 0.5], [0.6, 0.82], [1.2, 0.72], [1.4, 0.71], [1.6, 0.95], [1.9, 0.85], [2.1, 1.0], [2.4, 0.81], [2.6, 0.7]], "other_bands'_tops_eV": ["2.40 (unfinished)", "2.59 (unfinished)", "2.61 (unfinished)"], "moved_with_spin": false, "rise_in_the_cell's_pressure_from_start_to_top_GPa": 0.17}}, {"cell": 2, "took_the_site_of_a_host_atom": "Ta", "solution_energy_eV": {"r²SCAN": 0.0, "PBEsol": 0.08, "RPBE": 0.13}, "barrier_eV": {"r²SCAN": 1.17, "PBEsol": 1.19, "RPBE": 0.98}, "top_over_the_element_eV": {"r²SCAN": 1.17, "PBEsol": 1.27, "RPBE": 1.11}, "end_over_start_eV": {"r²SCAN": 0.72, "PBEsol": 0.78, "RPBE": 0.54}, "log10_of_the_hop's_rate_per_s": {"100 °C": {"r²SCAN": -2.9, "PBEsol": -3.2, "RPBE": -0.3, "spread": 2.9}, "400 °C": {"r²SCAN": 4.4, "PBEsol": 4.2, "RPBE": 5.8, "spread": 1.6}}, "in_r²SCAN": {"start's_distance_from_the_void_Å": 1.7, "at_the_start": {"neighbours": {"Ni": {"count": 4, "shortest_Å": 2.69, "mean_Å": 2.78}, "Ta": {"count": 8, "shortest_Å": 2.54, "mean_Å": 2.85}}, "charge_e": -1.13, "volume_Å³": 20.1, "moment_μB": 0.0}, "host_atoms_displaced_over_1_Å_at_the_start": {"Ni": 2, "Ta": 2}, "rise_in_the_cell's_pressure_on_insertion_GPa": 2.31, "estimated_change_at_a_relaxed_volume_eV": {"solution_energy": -0.1, "barrier": -0.06}, "at_the_top": {"neighbours": {"Ni": {"count": 4, "shortest_Å": 2.6, "mean_Å": 2.68}, "Ta": {"count": 7, "shortest_Å": 2.47, "mean_Å": 2.69}}, "charge_e": -1.23, "volume_Å³": 19.0, "moment_μB": 0.0}, "moving_most_across_the_top": "Ta, 2.5 Å from the guest", "at_the_end": {"neighbours": {"Ni": {"count": 4, "shortest_Å": 2.55, "mean_Å": 2.64}, "Ta": {"count": 7, "shortest_Å": 2.42, "mean_Å": 2.67}}, "charge_e": -1.29, "volume_Å³": 18.5, "moment_μB": 0.0, "cell's_moment_μB": 1.0}, "jump_Å": 1.82, "neighbours_left_behind": 5, "other_atoms_that_moved_over_1_Å": ["Ni 2.0", "Ta 1.6", "Ta 1.4", "Ni 1.1"], "band": [[0.0, 0.0], [0.2, 0.22], [0.6, 0.41], [0.9, 0.29], [1.0, 0.44], [1.0, 0.61], [1.1, 0.7], [1.3, 0.9], [1.5, 1.14], [1.7, 0.92], [1.8, 0.69]], "other_bands'_tops_eV": ["3.38 (unfinished)", "3.61 (unfinished)", "4.04 (unfinished)"], "moved_with_spin": false, "rise_in_the_cell's_pressure_from_start_to_top_GPa": 0.61}}, {"cell": 2, "took_the_site_of_a_host_atom": "Ni", "solution_energy_eV": {"r²SCAN": 0.19, "PBEsol": 0.32, "RPBE": 0.33}, "barrier_eV": {"r²SCAN": 1.48, "PBEsol": 1.34, "RPBE": 1.27}, "top_over_the_element_eV": {"r²SCAN": 1.67, "PBEsol": 1.66, "RPBE": 1.59}, "end_over_start_eV": {"r²SCAN": 0.48, "PBEsol": 0.42, "RPBE": 0.27}, "log10_of_the_hop's_rate_per_s": {"100 °C": {"r²SCAN": -7.1, "PBEsol": -5.3, "RPBE": -4.2, "spread": 2.9}, "400 °C": {"r²SCAN": 2.1, "PBEsol": 3.1, "RPBE": 3.7, "spread": 1.6}}, "in_r²SCAN": {"start's_distance_from_the_void_Å": 1.4, "at_the_start": {"neighbours": {"Ni": {"count": 4, "shortest_Å": 2.5, "mean_Å": 2.71}, "Ta": {"count": 7, "shortest_Å": 2.55, "mean_Å": 2.76}}, "charge_e": -1.16, "volume_Å³": 19.8, "moment_μB": 0.0}, "host_atoms_displaced_over_1_Å_at_the_start": {"Ni": 1, "Ta": 1}, "rise_in_the_cell's_pressure_on_insertion_GPa": 2.32, "estimated_change_at_a_relaxed_volume_eV": {"solution_energy": -0.1, "barrier": -0.04}, "at_the_top": {"neighbours": {"Ni": {"count": 5, "shortest_Å": 2.52, "mean_Å": 2.63}, "Ta": {"count": 8, "shortest_Å": 2.45, "mean_Å": 3.03}}, "charge_e": -0.81, "volume_Å³": 19.2, "moment_μB": 0.0}, "moving_most_across_the_top": "Ni, 2.6 Å from the guest", "at_the_end": {"neighbours": {"Ni": {"count": 5, "shortest_Å": 2.5, "mean_Å": 2.66}, "Ta": {"count": 8, "shortest_Å": 2.48, "mean_Å": 2.95}}, "charge_e": -0.92, "volume_Å³": 18.7, "moment_μB": 0.0}, "jump_Å": 1.95, "neighbours_left_behind": 3, "other_atoms_that_moved_over_1_Å": ["Ni 2.5", "Ni 1.6", "Ni 1.3"], "band": [[0.0, 0.0], [0.4, 0.43], [1.0, 1.19], [1.4, 1.3], [1.6], [1.8, 1.21], [1.9, 1.03], [2.0, 0.82], [2.0, 0.74], [2.0, 0.54], [1.9, 0.45]], "other_bands'_tops_eV": ["1.96", "1.96", "2.29 (unfinished)", "2.36 (unfinished)", "2.54 (unfinished)", "2.66 (unfinished)"], "moved_with_spin": false, "rise_in_the_cell's_pressure_from_start_to_top_GPa": 0.45}}, {"cell": 3, "took_the_site_of_a_host_atom": "Ni", "barrier_eV": {"PBEsol": 1.9, "RPBE": 1.56}, "end_over_start_eV": {"PBEsol": 0.35, "RPBE": 0.19}, "log10_of_the_hop's_rate_per_s": {"100 °C": {"r²SCAN": -12.2, "PBEsol": -12.8, "RPBE": -8.2, "spread": 4.6}, "400 °C": {"r²SCAN": -0.7, "PBEsol": -1.1, "RPBE": 1.5, "spread": 2.6}}, "in_r²SCAN": {"start's_distance_from_the_void_Å": 1.9, "at_the_start": {"neighbours": {"Ni": {"count": 5, "shortest_Å": 2.46, "mean_Å": 2.59}, "Ta": {"count": 8, "shortest_Å": 2.68, "mean_Å": 2.95}}, "charge_e": -0.8, "volume_Å³": 18.5, "moment_μB": 0.0, "atoms_near": "Ni 1.04 0.80 -2.08; Ni 2.37 0.90 -0.01; Ni -1.88 -0.19 1.74; Ni 0.19 -1.68 -1.96; Ta 1.49 -0.46 2.18; Ta -2.05 -1.74 -0.21; Ta -0.35 1.90 1.99; Ni -0.45 -2.14 1.72; Ta -2.43 1.33 -0.21; Ta -1.42 0.32 -2.52; Ta 0.72 2.91 -0.37; Ta 2.55 -1.57 -0.80"}, "host_atoms_displaced_over_1_Å_at_the_start": {"Ni": 1}, "rise_in_the_cell's_pressure_on_insertion_GPa": 2.32, "estimated_change_at_a_relaxed_volume_eV": {"solution_energy": -0.11, "barrier": -0.09}, "at_the_top": {"neighbours": {"Ni": {"count": 3, "shortest_Å": 2.46, "mean_Å": 2.59}, "Ta": {"count": 8, "shortest_Å": 2.5, "mean_Å": 2.83}}, "charge_e": -1.13, "volume_Å³": 19.7, "moment_μB": 0.0}, "moving_most_across_the_top": "Ta, 2.5 Å from the guest", "at_the_end": {"neighbours": {"Ni": {"count": 6, "shortest_Å": 2.51, "mean_Å": 2.71}, "Ta": {"count": 7, "shortest_Å": 2.49, "mean_Å": 2.77}}, "charge_e": -0.93, "volume_Å³": 17.8, "moment_μB": 0.0}, "jump_Å": 2.96, "neighbours_left_behind": 8, "other_atoms_that_moved_over_1_Å": ["Ni 2.5", "Ni 2.4", "Ta 2.4", "Ni 2.1", "Ta 1.8", "Ta 1.7", "Ni 1.6", "Ni 1.5", "Ta 1.4", "Ta 1.4", "Ni 1.3", "Ni 1.2", "Ni 1.1"], "band": [[0.0, 0.0], [0.1, 0.21], [0.3, 0.99], [1.2, 1.92], [1.5, 1.31], [1.7, 1.44], [2.0, 1.78], [2.3, 1.26], [2.3, 0.79], [3.0, 0.82], [3.0, 0.41]], "band's_warnings": ["neb_end_point"], "other_bands'_tops_eV": ["2.59 (unfinished)", "2.65 (unfinished)", "3.02 (unfinished)", "3.06 (unfinished)", "3.58 (unfinished)"], "moved_with_spin": false, "rise_in_the_cell's_pressure_from_start_to_top_GPa": 0.84}}, {"cell": 3, "solution_energy_eV": {"r²SCAN": 0.74, "PBEsol": 0.66, "RPBE": 0.49}, "barrier_eV": {"r²SCAN": 1.64, "PBEsol": 1.62, "RPBE": 1.56}, "top_over_the_element_eV": {"r²SCAN": 2.38, "PBEsol": 2.28, "RPBE": 2.05}, "end_over_start_eV": {"r²SCAN": 1.46, "PBEsol": 1.5, "RPBE": 1.36}, "log10_of_the_hop's_rate_per_s": {"100 °C": {"r²SCAN": -9.3, "PBEsol": -9.0, "RPBE": -8.2, "spread": 1.1}, "400 °C": {"r²SCAN": 0.9, "PBEsol": 1.0, "RPBE": 1.5, "spread": 0.6}}, "in_r²SCAN": {"start's_distance_from_the_void_Å": 1.2, "at_the_start": {"neighbours": {"Ni": {"count": 6, "shortest_Å": 2.46, "mean_Å": 2.61}, "Ta": {"count": 6, "shortest_Å": 2.53, "mean_Å": 2.72}}, "charge_e": -0.87, "volume_Å³": 17.4, "moment_μB": 0.0, "cell's_moment_μB": 0.7}, "host_atoms_displaced_over_1_Å_at_the_start": {"Ni": 4, "Ta": 4}, "rise_in_the_cell's_pressure_on_insertion_GPa": 2.87, "estimated_change_at_a_relaxed_volume_eV": {"solution_energy": -0.16, "barrier": 0.0}, "at_the_top": {"neighbours": {"Ni": {"count": 5, "shortest_Å": 2.39, "mean_Å": 2.82}, "Ta": {"count": 7, "shortest_Å": 2.53, "mean_Å": 2.83}}, "charge_e": -0.94, "volume_Å³": 19.8, "moment_μB": 0.0}, "moving_most_across_the_top": "the guest", "at_the_end": {"neighbours": {"Ni": {"count": 4, "shortest_Å": 2.38, "mean_Å": 2.48}, "Ta": {"count": 5, "shortest_Å": 2.52, "mean_Å": 2.61}}, "charge_e": -1.02, "volume_Å³": 18.2, "moment_μB": 0.0}, "jump_Å": 2.68, "neighbours_left_behind": 8, "other_atoms_that_moved_over_1_Å": ["Ta 2.3", "Ta 1.8", "Ta 1.3", "Ta 1.1", "Ni 1.1", "Ni 1.0"], "band": [[0.0, 0.0], [0.1, 0.29], [0.8, 1.28], [1.4, 1.25], [1.5], [1.8, 1.69], [2.1, 1.39], [2.2, 1.29], [2.4, 1.29], [2.5, 1.3], [2.7, 1.41]], "band's_warnings": ["neb_end_point"], "other_bands'_tops_eV": ["1.69", "1.93", "2.47 (unfinished)", "2.73 (unfinished)", "3.14 (unfinished)"], "moved_with_spin": false, "rise_in_the_cell's_pressure_from_start_to_top_GPa": 0.0}}], "run_times": ["a search for paths on the learned potential PET-MAD-S 1.6 (101 atoms): 3,560 s on 16 vCPUs (AMD EPYC).", "r²SCAN relaxations and elastic bands in our DFT code, for a guest in a void, 13 runs (101 atoms): 43 to 185 s each on one H100.", "searches for saddles and their ends with a learned potential, and not DFT, 6 runs (101 atoms): 88 to 128 s each on one shared H100.", "searches for lower electronic states, and single points in r²SCAN, PBEsol and RPBE, in our DFT code, 7 runs (100 to 101 atoms): 60 to 278 s each on one H100.", "r²SCAN relaxation of an element's crystal in our DFT code (2 atoms): 13 s on 8 vCPUs (AMD EPYC).", "PBEsol relaxation of an element's crystal in our DFT code (2 atoms): 9 s on 8 vCPUs (AMD EPYC).", "RPBE relaxation of an element's crystal in our DFT code (2 atoms): 10 s on 8 vCPUs (AMD EPYC).", "searches for lower electronic states, and single points in r²SCAN, PBEsol and RPBE, in our DFT code, 2 runs (100 atoms): 58 to 72 s each on one H200."]}